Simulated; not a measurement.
{"formula": "LaY3V4O16", "space_group": "C222", "property": "spin–orbit splittings at the band edges", "method": {"name": "r²SCAN with spin–orbit coupling", "program": "dft", "known_error": "In our tests on 11 semiconductors with no atom heavier than tellurium, r²SCAN's split-off energies were typically 5% under the measured ones (in Carrier and Wei, arXiv:cond-mat/0403409), while its gaps are usually too narrow, and its spin splittings have had only one test against measurement (Sakano et al., arXiv:1205.3005)."}, "notes": ["The bands, and so the gap, were made self-consistent with spin–orbit coupling, with no atom moved.", "The remaining notes are on the crystal's structure and ground state.", "In our tests on thirteen oxides of pentavalent V, the gap in r²SCAN was from 13% narrower than the measured one to 30% wider, and more often wider."], "structure": {"cell": {"a": 6.353, "b": 10.169, "c": 10.232}, "sites": [["La", "2a", 0, 0, 0], ["Y", "2c", 0.5, 0, 0.5], ["Y", "4k", 0.25, 0.25, 0.2549], ["V", "2b", 0, 0.5, 0], ["V", "2d", 0, 0, 0.5], ["V", "4k", 0.25, 0.25, 0.7403], ["O", "8l", 0.0745, 0.1621, 0.831], ["O", "8l", 0.0768, 0.3428, 0.6518], ["O", "8l", 0.1656, 0.4064, 0.0931], ["O", "8l", 0.1719, 0.0914, 0.4089]], "relaxed_in": "r²SCAN", "starting_structure": "a guess, made by putting other elements into another crystal's structure, and relaxing or resizing it with learned potentials"}, "values": {"r²SCAN_gap_without_the_coupling_eV": 3.36, "r²SCAN_gap_with_the_coupling_eV": 3.36, "valence_top_at": "Γ", "conduction_bottom_at": "Γ", "valence_spin_splitting_meV": 0, "valence_spin_splitting_coefficient_α_eV_Å": "under 0.05", "conduction_spin_splitting_meV": 0, "conduction_spin_splitting_coefficient_α_eV_Å": "under 0.05"}, "ground_state": {"method": "r²SCAN", "program": "dft", "energy_above_hull_meV_per_atom": 9, "magnetic_order": "none"}, "notes_on_the_results": {"notes": ["Without the coupling, neither edge is a threefold level that lies clear of the other bands, so no split-off energy is given.", "Spins at the valence edge: the band's two branches lie within 1 meV of each other. Near Γ they have no splitting that is linear in k, or one with a coefficient under 0.05 eV Å.", "Spins at the conduction edge: the band's two branches lie within 1 meV of each other. Near Γ they have no splitting that is linear in k, or one with a coefficient under 0.05 eV Å."]}, "run_times": {"this_property": ["r²SCAN+SOC single point with band energies (24 atoms, 32 k-points, with a search for the band edges over many further k-points): 1.8 min on 16 vCPUs (AMD EPYC)."]}}